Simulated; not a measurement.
{"material": "amorphous Zn₇₈Si₂₂ oxide", "nominal_atomic_percent": {"O": 54.95, "Si": 9.91, "Zn": 35.14}, "how_its_cells_were_made": "The learned potential PET-MAD-S 1.6 cooled 6 melts of about 101 atoms (starting temperature 3600 to 3700 K) at 79 to 82 K/ps, with its pressure corrected to DFT's, to 45% of their starting temperature, and then to 300 K in a few ps. VASP, in r²SCAN+rVV10 without spin, then relaxed each glass's atoms and volume at 0 K. Springs kept the hot anions from pairing. So fast a quench leaves more disorder than a real glass has, and the composition may really crystallise or unmix.", "cell": "Number 6 of 6. One cell's values scatter about the glass's.", "atoms_in_the_cell": {"O": 55, "Si": 10, "Zn": 35}, "structure": {"method": "A learned potential's quench, last relaxed in r²SCAN+rVV10 by our DFT code.", "cubic_cell_side_angstrom": 10.582, "positions_angstrom": {"O": [[8.76, 7.85, 4.75], [0.04, 6.82, 7.02], [3.19, 1.03, 10.44], [3.9, 3.62, 0.26], [0.61, 2.78, 3.65], [7.03, 8.59, 9.24], [9.92, 10.37, 3.6], [0.04, 1.44, 8.93], [3.72, 1.89, 2.32], [6.52, 0.53, 2.77], [9.45, 6.75, 10.19], [3.66, 4.92, 3.06], [1.29, 8.75, 4.42], [10.48, 4.05, 6.13], [1.44, 9.82, 7.05], [5.24, 6.46, 7.95], [0.05, 1.3, 6.3], [7.38, 10.22, 4.97], [6.7, 3.41, 8.11], [1.88, 8.68, 10.32], [0.9, 2.84, 0.54], [8.85, 5.39, 4.07], [1.58, 10.29, 2.3], [4.19, 8.96, 8.0], [4.82, 6.5, 0.43], [1.84, 3.98, 8.54], [7.9, 9.84, 0.83], [6.82, 8.3, 6.51], [8.81, 2.02, 1.48], [2.57, 1.54, 7.47], [3.77, 7.39, 5.88], [7.36, 5.2, 10.06], [2.11, 5.92, 1.02], [4.7, 2.8, 5.53], [9.2, 3.71, 9.03], [3.3, 7.47, 2.88], [7.85, 2.67, 4.99], [7.89, 0.5, 9.05], [8.1, 5.68, 7.55], [9.64, 9.21, 9.43], [5.68, 1.68, 0.34], [2.41, 0.83, 5.04], [6.08, 3.78, 2.57], [6.13, 5.73, 4.77], [9.46, 4.95, 1.44], [4.69, 10.08, 4.57], [9.23, 9.32, 6.77], [2.68, 6.94, 8.36], [4.57, 9.23, 0.75], [2.71, 4.83, 5.93], [5.68, 0.88, 7.33], [6.25, 8.49, 3.25], [1.23, 5.8, 3.52], [7.49, 6.68, 1.58], [10.54, 8.13, 2.18]], "Si": [[4.0, 7.42, 7.49], [0.5, 9.36, 3.13], [8.07, 8.94, 5.7], [2.54, 6.05, 2.6], [4.07, 2.08, 0.72], [8.47, 5.88, 0.59], [7.84, 4.45, 8.63], [1.57, 0.74, 6.41], [8.12, 9.66, 9.83], [6.17, 9.98, 3.9]], "Zn": [[6.31, 1.69, 9.02], [6.12, 6.95, 9.69], [9.69, 0.22, 7.86], [9.42, 5.68, 5.88], [3.26, 8.7, 4.47], [7.46, 6.93, 3.55], [4.27, 0.87, 5.9], [6.01, 10.33, 1.0], [5.05, 7.78, 1.91], [5.02, 4.84, 1.35], [6.99, 2.35, 1.81], [4.52, 3.09, 3.65], [6.55, 6.38, 6.51], [1.54, 5.62, 7.42], [3.08, 7.11, 10.35], [0.08, 3.15, 7.8], [10.05, 6.34, 2.88], [2.84, 9.93, 0.93], [1.81, 1.87, 9.45], [9.72, 2.43, 5.0], [8.66, 0.23, 2.33], [1.27, 4.27, 4.74], [6.01, 9.6, 7.73], [1.92, 1.41, 3.19], [9.33, 7.4, 8.35], [3.2, 3.3, 6.94], [6.55, 2.39, 6.3], [2.33, 9.26, 8.6], [1.99, 4.3, 10.52], [0.07, 8.19, 0.26], [0.33, 8.45, 6.03], [10.33, 3.34, 2.04], [9.65, 2.27, 10.34], [7.29, 4.25, 4.09], [4.2, 5.67, 4.95]]}}, "density": {"method": "The volume that VASP's r²SCAN+rVV10 gave after the learned potential's quench.", "known_error": "It was 4% from the measured density (root mean square) in 45 oxide glasses and dense films.", "g_per_cm3": 4.83}, "thermal_conductivity": {"method": "Calculated by the harmonic theory of Allen and Feldman, in r²SCAN+rVV10 without spin, by our plane-wave PAW DFT code. That relaxed the cell's atoms again at its volume, to 0.003 eV/Å, and found its force constants by perturbation theory, at 500 eV and Γ. They were interpolated to 4×4×4 wavevectors, with the long-ranged forces of the Born charges. A mode's diffusivity sums its couplings to the others by the heat flux, and we gave that sum's delta function a Gaussian's standard deviation of 1.1 meV, which is four spacings of the lower half of the modes. The modes have Bose–Einstein statistics, and the structure is frozen at every temperature. Anharmonicity, the long free paths of sound waves, any electrons' heat and a film's interfaces are left out.", "known_error": "It usually reads low, and it failed its check on films. For about 55 bulk oxide glasses at room temperature, it gave a median 0.8 of the measured value, and 0.65 to 1.1 for eight in ten. About a quarter of those were measured as diffusivities, which we multiplied by our own heat capacities. For 19 oxide and nitride films the median was 0.8 too, but that range was 0.5 to 1.6, and it predicted the changes between one laboratory's films no better than assuming none. In–Zn and In–Ga–Zn oxides read 0.45 to 0.75, and no oxide of Hf or Zr could be checked. Other temperatures are nearly unchecked, and the cold values can be much lower still, as Si₃N₄'s was at 100 K.", "at_300_k_w_per_m_k": 0.709, "along_x_y_and_z_at_300_k_w_per_m_k": [0.695, 0.681, 0.753], "by_temperature_w_per_m_k": {"100 K": 0.432, "150 K": 0.548, "200 K": 0.623, "250 K": 0.673, "300 K": 0.709, "400 K": 0.756, "500 K": 0.782, "600 K": 0.799}}, "dielectric_response": {"method": "Perturbation theory in r²SCAN+rVV10 by our DFT code, on a shifted 2×2×2 mesh, with the ions' part from the harmonic modes at Γ. One soft mode can dominate that part in a cell.", "known_error": "These weren't themselves checked against measurements. In 356 oxide cells both constants were a median 2% above those of a method in VASP, whose static constant erred by about 25% against measured oxides. That one was 1.6 to 1.8 times too high for five of nine films with much La or Zr, and only 0.4 to 0.6 of the four highest measured constants, those of Nb₂O₅, SrTa₂O₆, LaLuO₃ and a bismuth borate.", "electronic_dielectric_constant": 3.49, "static_dielectric_constant": 11.5, "mean_born_charges_e": {"O": -1.9, "Si": 3.11, "Zn": 2.1}}, "run_times": ["r²SCAN+rVV10 relaxation, perturbation theory with a field and Allen–Feldman sums in our DFT code (100 atoms): 648 s on 16 vCPUs (AMD EPYC)."]}